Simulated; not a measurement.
{"formula": "ZrTa8Nb2", "space_group": "C2/m", "property": "optical response and colour of a metal", "method": {"name": "r²SCAN", "program": "dft", "known_error": "In our tests on 21 metals, its reflectance near 633 nm missed the measured one by 4 percentage points in the median, but by 19 to 28 in copper, TiN and AuAl₂, and in an earlier test by 38 in VN."}, "notes": ["The spectrum is that of independent particles, without local fields or spin–orbit coupling. The free electrons' damping isn't calculated, but taken as 0.1 eV. The transitions between bands are smeared by 0.1 eV, and their lifetimes, which would smooth peaks and dips, are left out.", "A reflectance is a flat surface's at normal incidence, and the colour is that of its mirror reflection in daylight. They and ε are means over polarisations. The film is free-standing and has that mean ε, and the sunlight is AM1.5G. The sphere is far smaller than the wavelength, and a value for a range is a mean over photon energy. The dip is the lowest clear local minimum from 390 to 750 nm, and its place is only rough.", "The lowest plasmon is taken as the first energy at which ε₁ rises through zero with an ε₂ under 2, or under 5 if that zero is sharp. The strongest peak of energy loss can lie far higher. Over 8 eV ε₁ often grazes zero, so the plasmon can be many eV wide, and another zero could have counted. Its energy hasn't been tested against measurement."], "values": {"unscreened_plasma_energy_of_free_electrons_eV": 6.25, "least_unscreened_plasma_energy_over_polarisations_eV": 5.47, "polarisation_of_plasmon_and_onset": "in the direction in which the crystal conducts best", "lowest_plasmon_eV": 21.15, "interband_onset_eV": null, "reflectance_percent": {"450 nm": 44, "550 nm": 40, "633 nm": 56, "650 nm": 61}, "permittivity_at_633_nm": {"ε1": -5.2, "ε2": 8.3}, "dip_in_reflectance": {"wavelength_nm": 540, "reflectance_percent": 40}, "interband_ε2": {"0.5 eV": 99, "0.75 eV": 28, "1 eV": 16, "1.25 eV": 13, "1.5 eV": 11, "2 eV": 7.9, "3 eV": 16, "5 eV": 18}, "plasmonic_quality_−ε1/ε2_at_633_nm": 0.63, "colour_CIELAB": {"L*": 72, "a*": 10, "b*": -1, "C*": 10}, "sunlight_absorbed_by_an_opaque_piece_percent": 31, "daylight_through_a_10_nm_film_percent": 41, "width_of_hyperbolic_range_eV": 0.0, "absorption_of_a_small_sphere_in_water_um2_per_um3": {"400 to 700 nm": 18, "700 to 1350 nm": 3.5}, "mean_interband_ε2_from_800_to_2500_nm": 25}, "structure": {"cell": {"a": 17.022, "b": 3.314, "c": 7.459, "beta": 105.26}, "sites": [["Zr", "2a", 0, 0, 0], ["Ta", "4i", 0.0917, 0, 0.4538], ["Ta", "4i", 0.1827, 0, 0.9058], ["Ta", "4i", 0.3569, 0, 0.8149], ["Ta", "4i", 0.4536, 0, 0.2851], ["Nb", "4i", 0.2732, 0, 0.3649]], "relaxed_in": "r²SCAN", "starting_structure": "a calculated one from the Alexandria database"}, "ground_state": {"method": "r²SCAN", "program": "dft", "energy_above_hull_meV_per_atom": 58, "magnetic_order": "none"}, "notes_on_the_results": {"notes": ["The free electrons' plasma energy is 6.25 eV (7.4 along b, 5.8 nearly perpendicular to the ab plane and 5.5 at 9° from a). The plasmon is given for light polarised in the direction in which the crystal conducts best. That polarisation's ε₁ first rises through zero at 2.20 eV, but with an ε₂ of 9.9 that is too damped to count as a plasmon. The lowest zero that is sharp, or has little loss, is the plasmon at 21.15 eV.", "Up to 8 eV, the mean ε₂ of the transitions between bands has local peaks of 16 at 3.2 eV and 20 at 5.4 eV. For light polarised in the direction in which the crystal conducts best, the ε₂ of the transitions between bands is already over 1 at 0.3 eV, the lowest energy that is looked at, so no onset is given. A clear window, in which it stays under 1 just above the plasmon, is looked for only where the plasmon lies under 5 eV.", "At 633 nm, depending on the polarisation, the reflectance runs from 55 to 57%, a contrast of 2 points.", "Between 0.5 and 5 eV, a small sphere of it in water absorbs with its most prominent peak at 2.02 eV, where its cross-section for each volume is 26 μm² per μm³ and ε is −3.6 + 8.0i for the polarisation that absorbs most. The sphere's plasmon needs ε₁ near −3.5 and a small ε₂.", "From 5.16 eV to 5.30 eV, ε₁ is negative for one polarisation and positive for another. But to count as hyperbolic it has to be larger in size than ε₂ in both, and no such range is 0.05 eV wide. Within that stretch it comes nearest at 5.22 eV, where ε is −0.72 + 19i at 25° from a and 0.60 + 18i along b."]}, "run_times": {"this_property": ["r²SCAN single point with independent-particle optics (11 atoms, 405 k-points, 190 bands, k·p interpolation between the k-points): 45 s on 16 vCPUs (AMD EPYC)."]}}